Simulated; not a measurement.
{"material": "anatase TiO₂ with 1 Gd for Ti and 1 Ta for Ti in 8 formula units, in the lowest arrangement found, stress-free", "wanted": "its permittivity, soft modes and gap, as a capacitor's dielectric", "series": ["anatase TiO₂ with 1 M for Ti and 1 Ta for Ti in 8 formula units, in the lowest arrangement found, stress-free: M changes", "anatase TiO₂ with 1 Gd for Ti in 8 formula units, made neutral, in the lowest arrangement found, stress-free: what makes it neutral changes", "anatase TiO₂ with 1 Gd for Ti and 1 M for Ti in 8 formula units, in the lowest arrangement found, stress-free: M changes", "anatase TiO₂ with n times 1 Gd for Ti and 1 Ta for Ti, in the lowest arrangement found, stress-free: the share changes"], "method": "Plane-wave PAW DFT in VASP 6.6.1 (a patched build, r10), at 0 K and without spin, in a neutral periodic cell, Ti₆GdTaO₁₆. It has a cutoff of 600 eV, mostly the GW potentials, a correction for Pulay stress, and 8 k-points, moved a quarter of a step off Γ. The 4f shell of Gd is held in the core. The learned potential PET-MAD relaxed all 3 distinct arrangements of the added and missing atoms. It then searched for distortions from 40 shaken starts, and PBEsol relaxed its lowest 2 minima and went on from the lowest. Each functional relaxed the atoms and the lattice itself, and went on downhill wherever a vibration at Γ was unstable, alone or with a strain, whose stiffness was taken from the learned potential. So only distortions with this cell's period were tried. Force constants are by central differences: along all 69 directions in PBEsol, and along the soft and polar ones (17 in r²SCAN+rVV10 and 21 in the LDA) in the others, with PBEsol's between the rest. Optical permittivities and Born charges are by perturbation theory, which VASP doesn't have for meta-GGAs. So each permittivity that is labelled r²SCAN+rVV10 has that functional's structure and forces, but PBEsol's optical part and Born charges on that structure. For fields of 1 MV/cm, the atoms are relaxed at fixed strain under the field's forces on their zero-field Born charges, with the symmetry that the field leaves. Gaps are on a finer mesh through Γ. A hybrid's is for the r²SCAN+rVV10 structure, as PBEsol's gap there plus the hybrid's change from it on a coarse mesh. The dielectric-dependent hybrid is PBE0 with its share of exact exchange set to 1 over PBEsol's mean optical permittivity there.", "definitions": "Permittivities are relative and at fixed strain, for one domain with classical ions at 0 K, and have no part from moving walls, hopping defects or carriers. a, b and c are the conventional axes of the ideal anatase structure, as this cell deforms them. Where it shears them, values along a, b and c are along the three perpendicular directions that lie nearest to them. A mean is a third of the trace. A numerical range is for every force constant being 0.1 eV/Å² stiffer or softer, and a permittivity is given as over a value where a direction that carries a dipole is too flat to resolve. The permittivity between two fields is the change in electric displacement over the change in field, each applied to the relaxed cell. An axis's soft mode is the lowest transverse vibration that gives at least a tenth of the ions' permittivity along it, or else the one that gives most. Where several give about a tenth, a slight change in the forces can change which that is. A negative frequency is an imaginary one. A polar distortion is one that allows a polarisation which the ions on their ideal sites wouldn't, and may be only a dopant's off-centring. Shifts are from the nearest ideal sites, less the anions' mean shift. Their polarisation has no part from the electrons, and includes that of the atoms that move around a dopant or vacancy, which isn't ferroelectricity. Space groups hold within 0.012 Å, and coordinations are Hoppe's effective ones. A cell's framework is the bonds of the cations on Ti's sites, up to 1.3 times each one's mean length. The cell counts as its phase while it keeps most of the ideal framework's bonds, gains few others, and keeps roughly its shape, so it may be tilted, distorted, or rebuilt around a dopant.", "known_errors": ["Against measurements, where the first method is judged by marks that were set beforehand. In these checks alone, a cell with any polar distortion counts as having a 1/ε of 0, since none of the measured crystals is ferroelectric.", "1/ε of rutile, anatase, SnO₂ and GeO₂ at room temperature, in r²SCAN+rVV10, PBEsol and the LDA: 7 values are off by a mean 27%, 31% and 21%, or with signs −23%, −31% and −19% (mark 20%). That misses.", "1/ε of rutile, titanates and BaZrO₃ under 50 K, in r²SCAN+rVV10, PBEsol and the LDA: 6 values are off by a mean 32%, 49% and 31%, or with signs −27%, −49% and −2.7% (mark 20%). That misses.", "1/ε between undoped oxides or their axes, in r²SCAN+rVV10, PBEsol and the LDA: 20 changes are off by 23%, 24% and 26% of their mean size (mark 50%); the sign is right in 20, 20 and 20 of 20 (mark 80%). That passes. Scored again afterwards, with each polar cell's own permittivity: 20 changes are off by 24%, 26% and 26% of their mean size; the sign is right in 20, 19 and 20 of 20.", "1/ε with doping or alloying, in rutile, perovskites and MgO, where Al in rutile has only a sign, in r²SCAN+rVV10, PBEsol and the LDA: 7 changes are off by 132%, 122% and 136% of their mean size (mark 50%); the sign is right in 8, 5 and 7 of 10 (mark 80%). That misses. Scored again afterwards, with each polar cell's own permittivity: 7 changes are off by 62%, 72% and 63% of their mean size; the sign is right in 8, 6 and 7 of 10.", "SrTiO₃'s permittivity between ±1 MV/cm at room temperature, from a fit that is probably extrapolated, and which of two directions in rutile a field lowers more, in r²SCAN+rVV10, PBEsol and the LDA: 1 value is off by 39%, 54% and 17%, or with signs 39%, 54% and 17% (mark 30%); the sign is right in 1, 1 and 1 of 1 (mark 100%). That misses.", "Undoped oxides' soft modes at room temperature, in r²SCAN+rVV10, PBEsol and the LDA: 11 values are off by a mean 17%, 27% and 15%, or with signs −14%, −27% and −9% (mark 15%). That misses.", "Undoped oxides' lattice constants at room temperature, in r²SCAN+rVV10, PBEsol and the LDA: 12 values are off by a mean 0.2%, 0.3% and 1.2%, or with signs −0.2%, −0.3% and −1.2% (mark 0.5%). That passes.", "Undoped oxides' optical permittivity, which for the first method is PBEsol's on its structure, in r²SCAN+rVV10, PBEsol and the LDA: 7 values are off by a mean 15%, 16% and 15%, or with signs 15%, 16% and 15% (mark 10%). That misses.", "Undoped oxides' gaps, mostly optical ones, in HSE06, the dielectric-dependent hybrid, r²SCAN+rVV10, PBEsol and the LDA: 18 values are off by a mean 8%, 6%, 29%, 42% and 40%, or with signs −2.6%, 3.0%, −29%, −42% and −40% (mark 10%); 11 changes are off by 38%, 20%, 38%, 48% and 43% of their mean size (mark 50%); the sign is right in 10, 11, 10, 9 and 10 of 11 (mark 80%). That passes.", "A ferroelectric cell's permittivity is that of one frozen domain. So a dopant or strain that makes it more polar can lower it here, and yet raise it at room temperature, by bringing the Curie point nearer. No such permittivity has a check against measurements.", "A finer k-mesh moved a soft mode's force constant by up to 0.1 eV/Å² in rutile, anatase and SrTiO₃, which is about 3% of a permittivity of 100, and 30% of one of 1,000. Equivalent axes can differ by as much. Four cases were repeated whole on finer meshes, which moved their gaps by under 1%.", "In the first 63 repeats in Quantum ESPRESSO, with other potentials, PBEsol's 1/ε differed by a median 3%. Soft crystals differed more: KTaO₃'s permittivity was about 330 here and 2,500 there, and BaO's 109 and 75.", "A doped cell is one arrangement, and not an average over them. So the arrangement, and the cell's shape, can decide the sign of a change, and of a trend with the share.", "The learned potential slightly favours polar forms. Of the first 135 cells that were searched again from another seed, two ended lower, by 1 and 4 meV per formula unit. "], "doubts": ["Some of these results are doubtful; see the notes after them."], "static_permittivity_along_a_b_c": {"r²SCAN+rVV10": [56.8, 50.9, 23.5], "PBEsol": [56.1, 55.8, 24.5], "LDA": [91.3, 45.5, 22.1]}, "mean_static_permittivity": {"r²SCAN+rVV10": 43.7, "PBEsol": 45.5, "LDA": 53.0}, "principal_static_permittivities": {"r²SCAN+rVV10": [22.0, 50.9, 58.3], "PBEsol": [22.9, 55.5, 58.0], "LDA": [22.1, 45.5, 91.3]}, "optical_permittivity_along_a_b_c": {"PBEsol on the r²SCAN+rVV10 structure": [5.96, 6.14, 5.45], "PBEsol": [5.92, 6.12, 5.44], "LDA": [6.07, 6.21, 5.5]}, "along a (the most polarisable axis in PBEsol)": {"static_permittivity's_numerical_range": {"r²SCAN+rVV10": [53.9, "no upper bound"], "PBEsol": [54.0, 60.1], "LDA": [83.0, 107]}, "permittivity_between_fields_of_±1_MV_per_cm": {"r²SCAN+rVV10": 99.3, "PBEsol": 105, "LDA": 69.1}, "polarisation_gained_in_each_field_uC_per_cm2": {"r²SCAN+rVV10": [12.85, 4.55], "PBEsol": [13.86, 4.61], "LDA": [6.12, 5.94]}, "energy_stored_in_each_field_J_per_cm3": {"r²SCAN+rVV10": [2.33, 2.23], "PBEsol": [2.5, 2.26], "LDA": [2.76, 2.65]}}, "soft_mode_along_a_b_c_per_cm": {"r²SCAN+rVV10": [130, 138, 268], "PBEsol": [233, 126, 261], "LDA": [42, 150, 268]}, "its_share_of_the_ions'_permittivity": {"r²SCAN+rVV10": [0.16, 0.21, 0.11], "PBEsol": [0.17, 0.15, 0.14], "LDA": [0.14, 0.12, 0.13]}, "the_cell's_lowest_and_highest_optical_vibration_per_cm": {"PBEsol": [45, 908]}, "gap_eV": {"r²SCAN+rVV10": 2.53, "PBEsol": 2.13, "LDA": 2.14, "HSE06": 3.67, "dielectric-dependent hybrid": 3.68}, "dielectric-dependent_hybrid's_share_of_exact_exchange": 0.171, "space_group": {"r²SCAN+rVV10": "P1, with a polar distortion", "PBEsol": "P1, with a polar distortion", "LDA": "P1, with a polar distortion"}, "a_b_c_A": {"r²SCAN+rVV10": [3.841, 3.78, 10.18], "PBEsol": [3.841, 3.78, 10.175], "LDA": [3.791, 3.746, 10.131]}, "angles_deg": {"r²SCAN+rVV10": [90.6, 90.1, 89.9], "PBEsol": [90.6, 90.1, 89.9], "LDA": [91.0, 89.4, 90.0]}, "volume_per_formula_unit_A3": {"r²SCAN+rVV10": 36.95, "PBEsol": 36.93, "LDA": 35.96}, "mean_polar_shift_of_Ti_along_a_b_c_A": {"r²SCAN+rVV10": [-0.018, 0.011, -0.065], "PBEsol": [-0.02, 0.011, -0.062], "LDA": [-0.01, 0.019, -0.065]}, "polarisation_of_the_ions'_shifts_by_formal_charges_uC_per_cm2": {"r²SCAN+rVV10": 5.4, "PBEsol": 5.2, "LDA": 5.8}, "what_explains_them_in_r²SCAN+rVV10": {"by_element": {"Ti": {"mean_bond_A": 1.938, "shortest_bond_A": 1.785, "coordination": 5.7, "largest_shift_A": 0.32, "mean_PBEsol_born_charge_along_a_b_c_e": [6.16, 6.24, 5.22]}, "Gd": {"mean_bond_A": 2.242, "shortest_bond_A": 2.162, "coordination": 5.8, "largest_shift_A": 0.09, "mean_PBEsol_born_charge_along_a_b_c_e": [4.17, 3.85, 4.36]}, "Ta": {"mean_bond_A": 1.972, "shortest_bond_A": 1.919, "coordination": 5.9, "largest_shift_A": 0.15, "mean_PBEsol_born_charge_along_a_b_c_e": [7.16, 8.83, 7.07]}, "O": {"largest_shift_A": 0.61, "mean_PBEsol_born_charge_along_a_b_c_e": [-3.02, -3.13, -2.67]}}, "framework's_bonds": {"ideal": 48, "lost": 1, "new": 0}, "valence_edge": {"over_the_mean_potential_at_the_oxygen_cores_eV": 122.36, "elements'_shares": {"O": 0.97}}, "conduction_edge": {"over_the_mean_potential_at_the_oxygen_cores_eV": 124.89, "elements'_shares": {"Ti": 0.91, "Ta": 0.06}}}, "changes": {"from": "anatase TiO₂, stress-free", "1000 over the mean static permittivity": {"r²SCAN+rVV10": 1.9, "PBEsol": 2.7, "LDA": -3.5, "methods_agree_on_the_sign": "no"}, "the permittivity between fields of ±1 MV/cm along the most polarisable axis": {"r²SCAN+rVV10": 42.0, "PBEsol": 42.4, "LDA": 16.0, "methods_agree_on_the_sign": "yes"}, "the gap, in eV": {"r²SCAN+rVV10": -0.02, "PBEsol": -0.01, "LDA": 0.03, "HSE06": -0.02, "dielectric-dependent hybrid": 0.18, "methods_agree_on_the_sign": "too close to tell"}}, "r²SCAN+rVV10_structure": {"cell_A": [[3.843, 3.782, -0.025], [3.839, -3.778, 0.02], [0.004, 0.055, -10.18]], "fractional_positions": {"Ti": "0.9973 0.5030 0.5299; 0.2392 0.2636 0.2319; 0.0122 0.0023 0.9961; 0.2497 0.7353 0.7641; 0.7448 0.2301 0.7637; 0.5061 0.4956 0.9958", "Gd": "0.4891 0.0106 0.5013", "Ta": "0.7490 0.7532 0.2345", "O": "0.0051 0.5017 0.2315; 0.0258 0.4761 0.7240; 0.0061 0.9907 0.8058; 0.4961 0.0050 0.2794; 0.2697 0.2327 0.0373; 0.2042 0.2967 0.4337; 0.5141 0.9862 0.7333; 0.0007 0.0041 0.1949; 0.2122 0.7598 0.5750; 0.2403 0.7320 0.9614; 0.5102 0.4958 0.8058; 0.7423 0.2852 0.5761; 0.7371 0.7645 0.0368; 0.7802 0.7182 0.4314; 0.7671 0.2584 0.9611; 0.5014 0.4992 0.1950"}}, "notes_on_the_results": {"doubts": ["In r²SCAN+rVV10 a vibration that carries a dipole is so soft that the static permittivity along a (the most polarisable axis in PBEsol) is uncertain by more than 20%.", "In r²SCAN+rVV10 and PBEsol a field of 1 MV/cm seems to switch the cell to another polarisation or form, which may even lie slightly lower, so the permittivity between the fields includes that jump, and may not be reversible.", "In r²SCAN+rVV10, PBEsol and the LDA the cell is polar, so its permittivity may be a frozen ferroelectric's, and far from that at room temperature."]}, "run_times": ["a search with the learned potential PET-MAD (24 atoms): 145 s on 16 vCPUs (AMD EPYC).", "PBEsol relaxation in VASP, 3 runs (24 atoms): 173 to 260 s each on 16 vCPUs (AMD EPYC, Intel Xeon).", "PBEsol forces on displaced atoms in VASP, 6 runs (24 atoms): 801 to 1,414 s each on 16 vCPUs (AMD EPYC, Intel Xeon).", "r²SCAN+rVV10 relaxation in VASP (24 atoms): 902 s on 16 vCPUs (Intel Xeon).", "PBEsol permittivity and Born charges by perturbation theory in VASP, 2 runs (24 atoms): 430 to 452 s each on 16 vCPUs (AMD EPYC, Intel Xeon).", "r²SCAN+rVV10 forces on displaced atoms in VASP, 5 runs (24 atoms): 598 to 1,412 s each on 16 vCPUs (AMD EPYC, Intel Xeon).", "r²SCAN+rVV10 relaxation under constant forces in VASP, 5 runs (24 atoms): 734 to 1,394 s each on 16 vCPUs (AMD EPYC, Intel Xeon).", "r²SCAN+rVV10 levels on a fine mesh in VASP (24 atoms): 663 s on 16 vCPUs (AMD EPYC).", "PBEsol relaxation under constant forces in VASP, 2 runs (24 atoms): 223 to 562 s each on 16 vCPUs (AMD EPYC, Intel Xeon).", "PBEsol levels on a fine mesh in VASP, 2 runs (24 atoms): 309 to 415 s each on 16 vCPUs (AMD EPYC).", "LDA relaxation in VASP (24 atoms): 706 s on 16 vCPUs (AMD EPYC).", "LDA forces on displaced atoms in VASP, 4 runs (24 atoms): 143 to 593 s each on 16 vCPUs (AMD EPYC).", "LDA permittivity and Born charges by perturbation theory in VASP (24 atoms): 579 s on 16 vCPUs (AMD EPYC).", "LDA relaxation under constant forces in VASP, 2 runs (24 atoms): 288 to 452 s each on 16 vCPUs (AMD EPYC).", "LDA levels on a fine mesh in VASP (24 atoms): 415 s on 16 vCPUs (AMD EPYC).", "HSE06 single point in VASP (24 atoms): 1,326 s on 32 vCPUs (AMD EPYC).", "dielectric-dependent hybrid single point in VASP (24 atoms): 1,800 s on 32 vCPUs (AMD EPYC)."]}